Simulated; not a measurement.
{"formula": "C9H12ClN", "space_group": "P-1", "property": "band gap under pressure", "method": {"name": "r²SCAN+rVV10, from cells of slightly less and more volume with the shape and atoms relaxed, at 0 K", "program": "dft", "known_error": "In our tests of r²SCAN on nine mostly stiff crystals without moments, the gap's dE/d ln V was on average 1.0 eV from the measured one and its dE/dP 7 meV per GPa, though a soft crystal's error per GPa can be many times that."}, "notes": ["Its molecules, chains or layers are only weakly bound to one another, so the modulus, and any slope per GPa, is rough.", "The remaining notes are on the crystal's structure and ground state.", "In a crystal of molecules, the gap in r²SCAN+rVV10 was typically 35 to 45% narrower than by G₀W₀ in our tests."], "caution": "Some of these results are doubtful; see the notes after them.", "structure": {"cell": {"a": 6.861, "b": 7.418, "c": 9.335, "alpha": 87.4, "beta": 83.05, "gamma": 67.58}, "sites": [["C", "2i", 0.0019, 0.2215, 0.3529], ["C", "2i", 0.1628, 0.0831, 0.124], ["C", "2i", 0.1782, 0.6305, 0.5592], ["C", "2i", 0.1791, 0.0948, 0.414], ["C", "2i", 0.186, 0.6578, 0.8634], ["C", "2i", 0.3418, 0.9597, 0.1812], ["C", "2i", 0.3501, 0.965, 0.3288], ["C", "2i", 0.3741, 0.714, 0.8299], ["C", "2i", 0.4282, 0.4166, 0.1876], ["H", "2i", 0.1319, 0.6713, 0.9792], ["H", "2i", 0.1465, 0.6451, 0.4467], ["H", "2i", 0.1453, 0.0916, 0.0095], ["H", "2i", 0.1785, 0.1056, 0.5298], ["H", "2i", 0.1951, 0.4841, 0.5981], ["H", "2i", 0.2188, 0.508, 0.8316], ["H", "2i", 0.3276, 0.6473, 0.5685], ["H", "2i", 0.2926, 0.3745, 0.2055], ["H", "2i", 0.3402, 0.8698, 0.8236], ["H", "2i", 0.3918, 0.5724, 0.1843], ["H", "2i", 0.4738, 0.8621, 0.111], ["H", "2i", 0.4918, 0.8699, 0.3746], ["N", "2i", -0.0009, 0.2118, 0.2082], ["Cl", "2i", 0.1005, 0.2349, 0.7753]], "relaxed_in": "r²SCAN+rVV10", "starting_structure": "a measured one from the Crystallography Open Database"}, "values": {"gap_slope_with_pressure_meV_per_GPa": 17.2, "gap_slope_with_log_volume_eV": -0.21, "least_direct_gap_slope_with_log_volume_eV": -0.41, "hydrostatic_bulk_modulus_GPa": 12.2}, "ground_state": {"method": "r²SCAN+rVV10", "program": "dft", "energy_above_hull_meV_per_atom": 194, "band_gap_eV": 2.99, "magnetic_order": "none"}, "notes_on_the_results": {"notes": ["With 2% less and more volume (steps of 0.02 in ln V), and the shape and atoms relaxed, the pressure changes by +0.26 and −0.22 GPa, which is a bulk modulus of 12.2 GPa. Each 1% of volume changes a by 0.30%, b by 0.50% and c by 0.25%, and the angles too.", "The r²SCAN+rVV10 gap changes by +3 meV when squeezed and by −6 meV when stretched, so dE/d ln V is −0.21 eV and dE/dP is 17.2 meV per GPa. The two sides differ, so that slope is rough.", "The least direct gap changes by +7 meV when squeezed and by −9 meV when stretched, so its dE/d ln V is −0.41 eV and its dE/dP is 33.9 meV per GPa.", "A slope of under 1 eV in the volume is within the method's error, so even its sign is unsure."]}, "run_times": {"this_property": ["r²SCAN+rVV10 relaxation in a fixed cell, 11 runs (46 atoms, 100 k-points): from 16 s (4 steps) to 2.3 min (10 steps) on 16 vCPUs, summing to 10 min.", "r²SCAN+rVV10 single point with band energies, 3 runs (46 atoms, 24 k-points, bands at 52 k-points): 6 to 22 s each on 16 vCPUs, summing to 36 s.", "Together these used 2.9 vCPU-hours."]}}